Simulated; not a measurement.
{"property": "XPS core-level shifts at a defect", "host": "bixbyite Y₂O₃", "formula": "Y2O3", "space_group": "Ia-3", "defect": "N on a site of O next to a vacancy of O", "symbol": "N_O–v_O(+1)", "charge": 1, "series": ["Core-level shifts of N in bixbyite Y₂O₃", "Core-level shifts of the host's atoms around a guest on a site of O next to a vacancy of O in bixbyite Y₂O₃"], "method": "Every value is calculated by DFT, and not measured, in the plane-wave PAW program VASP 6.6.1. The cell has 160 sites, on a lattice from r²SCAN in our DFT code, with one mean-value k-point, a cutoff of 410 eV and the PAW files N, O and Y_sv. The start is the lowest state of this charge in an earlier search of many sites, shapes and spins, in r²SCAN and HSE06. Its relaxation is in the meta-GGA r²SCAN, as a closed shell. That state's bonds, charges and core levels are used to choose at most three atoms, within 5.5 Å of the defect. On that structure, r²SCAN, the screened hybrid HSE06 and the GGA PBEsol give each one's binding energy as the difference of two total energies (ΔSCF), without and with a whole core hole. Its electron leaves the cell, the valence electrons relax, and the atoms and the other core electrons are held. The hole has no spin, and there is no spin–orbit coupling. Such an energy holds a constant of the PAW file, so only its shift is given, from a reference in the same supercell. Our own code aligns each cell with the perfect one by its far atoms' core levels, and takes out the potential of a charged defect's images, as Kumagai and Oba's point charges (Phys. Rev. B 89, 195205) in the crystal's calculated static permittivity. Bader charges are from critic2, with the smooth valence density summed in the whole density's basins, so they can differ from all-electron ones. The warm-ups start from neutral atoms' density, which in a charged cell draws a harmless warning from VASP's mixer (BRMIX).", "definitions": "A positive shift is to a higher binding energy. It's that between two peaks of one sample, with one Fermi level, in the limit of few defects. A defect that moves the Fermi level also moves all the peaks together, which isn't counted. A charged defect's own potential is counted, with no screening by free carriers or by a nearby defect of the other sign. The initial-state part is from the Kohn–Sham core level in the ground state, and the screening part is the rest, which is negative where the electrons screen the hole better than at the reference. The final state is the one that an SCF with a closed shell reached, and there are no satellites, widths or intensities. Few atoms lie beside a dilute defect, so a shift doesn't show that its peak could be seen. A small v is a vacancy.", "lab_check": "This method missed its lab check, whose mark was a mean miss of 25%. On 36 shifts of a host's atom with one or two known bonds changed, r²SCAN's mean miss was 0.63 eV, or 56% of the measured shifts' mean size (59% in HSE06 and 52% in PBEsol). Of the 34 that were measured at 0.3 eV or more, it gave 33 the right sign and 1 almost no shift, but it gave the smaller shift of Si–H in silicon the wrong sign. All are lines of O, C, Si, Ge or As, so no metal's line was checked, and none was measured at a lone defect in a bulk crystal. They are of the same bond at a surface, at an interface or in a film, where its strain, screening and charge differ. Our shift was too large in 13 of the 14 where our defect was charged (mostly O–H), and too small in 15 of the 22 where it was neutral. On 6 shifts between two forms of a guest, mostly in heavily doped or implanted samples, r²SCAN's mean miss was 2.55 eV (89%), with every sign right. Most of that miss is from two shifts in SiO₂ between forms of opposite charge, which it made about 2.5 times too large.", "known_error": "In our tests in r²SCAN, a cell about twice as large moved 35 shifts at 16 charged defects by a mean 0.02 eV (1.5% of their mean size) and at most 0.08, and 12 shifts at 6 neutral ones by a mean 0.04 eV (6%) and at most 0.15, at a deep defect in silicon. A cutoff of 600 eV with harder PAW files for the light elements moved 20 shifts by a mean 0.01 eV (0.7%). Like atoms' core levels in the perfect cells differ by up to 0.04 eV, and mostly by under 0.01, so a shift of under 0.1 eV means little. Searching 61 defects again, with three times the random moves, found a lower state at 7 of their 183 stable charges (4%).", "lines": [{"line": "N 1s", "atom": "N1", "which": "the defect's own N", "neighbours_in_r²SCAN": "4 Y at 2.17 to 2.47 Å", "Bader_charge_in_r²SCAN_e": -1.9, "against": "the line of N_O(-1) in the same crystal", "shift_eV": {"r²SCAN": 0.88, "HSE06": 0.89, "PBEsol": 0.82}, "agreement_between_methods": "The three methods agree on the sign. They span 0.07 eV, or 8% of their mean size.", "parts_in_r²SCAN_eV": {"initial_state": 1.08, "screening": -0.2}, "alignment_and_images_included_in_r²SCAN_eV": 0.44, "reference_sites_in_r²SCAN": [{"neighbours": "4 Y at 2.21 to 2.29 Å", "Bader_charge_e": -1.88}]}, {"line": "Y 3d", "atom": "Y2", "which": "the Y whose bonds the defect changes most, or one of several such, which is on or near a site of its own, 2.2 Å from the nearest part of the defect", "neighbours_in_r²SCAN": "1 N at 2.17 Å and 4 O at 2.18 to 2.31 Å", "Bader_charge_in_r²SCAN_e": 2.05, "against": "the line of Y on the same kind of site in the perfect crystal", "shift_eV": {"r²SCAN": -0.43, "HSE06": -0.44, "PBEsol": -0.4}, "shift_from_the_mean_line_of_all_its_sites_eV": {"r²SCAN": -0.45, "HSE06": -0.47, "PBEsol": -0.43}, "agreement_between_methods": "The three methods agree on the sign. They span 0.04 eV, or 9% of their mean size.", "parts_in_r²SCAN_eV": {"initial_state": -0.17, "screening": -0.26}, "alignment_and_images_included_in_r²SCAN_eV": 0.21, "reference_sites_in_r²SCAN": [{"share": 0.25, "neighbours": "6 O at 2.28 Å", "Bader_charge_e": 2.21, "shift_from_the_mean_eV": 0.08}, {"is_this_atom's": true, "share": 0.75, "neighbours": "6 O at 2.25 to 2.33 Å", "Bader_charge_e": 2.2, "shift_from_the_mean_eV": -0.03}]}, {"line": "O 1s", "atom": "O11", "which": "of the O at and around the defect, the one with the largest initial-state shift, which is on or near a site of its own, 2.8 Å from the nearest part of the defect", "neighbours_in_r²SCAN": "4 Y at 2.23 to 2.40 Å", "Bader_charge_in_r²SCAN_e": -1.48, "against": "the line of O in the perfect crystal", "shift_eV": {"r²SCAN": 0.52, "HSE06": 0.56, "PBEsol": 0.48}, "agreement_between_methods": "The three methods agree on the sign. They span 0.08 eV, or 15% of their mean size.", "parts_in_r²SCAN_eV": {"initial_state": 0.6, "screening": -0.08}, "alignment_and_images_included_in_r²SCAN_eV": 0.19, "reference_sites_in_r²SCAN": [{"neighbours": "4 Y at 2.25 to 2.33 Å", "Bader_charge_e": -1.47}]}], "structure_in_r²SCAN": {"shape": "One N lies on a 4-fold site of O, with 4 Y at 2.17 to 2.47 Å. A 4-fold site of O is empty, 2.89 Å from the N.", "largest_force_eV_per_Å": 0.03, "triplet_above_the_closed_shell_at_this_structure_and_k_point_eV": 2.38, "nearest_and_most_shifted_atoms": {"columns": "atom, x, y and z (Å from the defect's middle), Bader charge (e), and initial-state shift (eV; N 1s, O 1s and Y 3d) from its own site in the perfect crystal, or for one of the defect's own atoms from its reference", "rows": ["N1 -0.971 -1.071 0.007 -1.90 +1.08", "Y2 -0.166 -0.191 -1.803 +2.05 -0.17", "Y3 -2.679 -0.393 1.359 +2.16 -0.11", "Y4 -0.051 -2.680 1.345 +2.17 -0.11", "Y5 -2.344 -2.701 -1.246 +2.17 +0.15", "Y6 -0.171 2.689 1.490 +2.15 +0.54", "Y7 2.751 0.160 1.522 +2.16 +0.54", "Y8 2.362 2.700 -1.361 +2.14 +0.37", "O9 1.457 1.197 -2.692 -1.48 +0.53", "O10 1.334 1.507 2.684 -1.48 +0.55", "O11 3.702 1.465 -0.077 -1.48 +0.60", "O12 1.407 3.835 0.316 -1.48 +0.50", "O13 -1.432 -1.670 2.905 -1.46 +0.11", "O14 -1.570 -1.376 -2.971 -1.44 +0.40", "O15 -3.985 -1.694 -0.111 -1.46 +0.12", "O16 -1.551 -4.096 0.336 -1.46 +0.15", "O17 4.240 1.064 2.778 -1.45 +0.50", "O18 3.905 3.654 -2.452 -1.45 +0.52", "O19 -1.134 4.096 2.763 -1.44 +0.58"]}, "references": {"N_O(-1)": "One N lies on a 4-fold site of O, with 4 Y at 2.21 to 2.29 Å."}, "primitive_cell_Å": ["5.3045 5.3045 5.3045", "5.3045 -5.3045 -5.3045", "-5.3045 5.3045 -5.3045"], "supercell_matrix": [[-1, 1, 0], [0, -1, 1], [1, 2, 1]], "nearest_image_Å": 15}, "run_times": ["r²SCAN relaxation in VASP, with core levels and a triplet's single point, 2 runs (159 to 160 atoms): 1,226 to 1,959 s each on 16 vCPUs (AMD EPYC, Intel Xeon).", "r²SCAN relaxation of the perfect cell in VASP, with core levels and Bader charges (160 atoms): 566 s on 16 vCPUs (AMD EPYC).", "r²SCAN single point in VASP, and its Bader charges in critic2, 3 runs (159 to 160 atoms): 364 to 779 s each on 16 vCPUs (AMD EPYC, Intel Xeon).", "r²SCAN single points without a core hole and with each, in VASP, from a semilocal warm-up, 4 runs (159 to 160 atoms): 897 to 3,636 s each on 16 vCPUs (AMD EPYC).", "HSE06 single point without a core hole, in VASP, from a semilocal warm-up, 3 runs (159 to 160 atoms): 3,844 to 4,526 s each on 16 vCPUs (AMD EPYC, Intel Xeon).", "HSE06 single point with a core hole, in VASP, from a semilocal warm-up, 7 runs (159 to 160 atoms): 2,622 to 4,148 s each on 16 vCPUs (AMD EPYC, Intel Xeon).", "PBEsol single points without a core hole and with each, in VASP, from a semilocal warm-up, 4 runs (159 to 160 atoms): 494 to 1,552 s each on 16 vCPUs (AMD EPYC).", "PBEsol single point without a core hole, in VASP, from a semilocal warm-up (160 atoms): 256 s on 16 vCPUs (AMD EPYC)."]}